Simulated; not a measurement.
{"formula": "Y2NiCoO6", "space_group": "R-3", "property": "orbital make-up of the electronic states", "method": {"name": "r²SCAN+U (U = 2.4 eV on Ni and 2.3 eV on Co), with Löwdin's projections of the states", "program": "our DFT code", "known_error": "In our tests on eleven compounds of Cr to Ni, VASP's U, which acts on other orbitals than our DFT code's, gave the d states 1 to 9 points more of the valence edge, in one made the lowest empty state another band's, and moved the d states' centre up by up to 0.4 eV and the anion's p down by up to 0.6 in the five where those were compared, while another choice of orbitals often changes a share by 10 to 60% of itself."}, "notes": ["Our DFT code projects the states on free atoms' orbitals, made orthogonal by Löwdin's method, and our own script averages over energy, so counts and shares are approximate.", "A shell's centre is the mean energy of the middle 80% of its filled states, over all its element's atoms, and its marks are the means around their 10% and 90% points. Its count includes its share of the bonds, so a formally empty shell has one too.", "What a shell has below the lowest energy that is counted, as in the 2s bands of N, O and F, is left out, so its count can be short.", "Energies are from the valence-band top, and states are counted down to −12 eV. A shell may have gaps between its marks, so its centre is a mean and needn't be a level. Weight in a distant band can pull a mark far out, and the centre too.", "The U lowers the filled states of the shell that it acts on and raises the empty ones, so these figures depend on its size.", "The shares of the highest filled and the lowest empty state are means over any states that are degenerate with them. Those within 0.3 eV can differ, since a flatter band nearby can outweigh that state.", "The rest of the states lies in shells that aren't named, such as most elements' outer s, or in no orbital, as between the atoms. Most metals' empty p shells aren't projected on, so their neighbours' counts and shares take in part of that weight.", "The d shell of Y is wide enough to take in part of the neighbours' states, so its weight in the filled states can be too high.", "The remaining notes are on the crystal's structure and ground state.", "In our tests on oxides, the gap in r²SCAN with a U missed measured ones by 0.5 eV on average, and was about as often too wide as too narrow.", "r²SCAN+U can choose the wrong magnetic order, or give one to a crystal that really has none."], "caution": "The crystal's structure or ground state is in some doubt; see the notes after the results.", "structure": {"cell": {"a": 5.409, "c": 12.546}, "sites": [["Y", "6c", 0, 0, 0.2544], ["Ni", "3a", 0, 0, 0], ["Co", "3b", 0, 0, 0.5], ["O", "18f", 0.0165, 0.4194, 0.2505]], "relaxed_in": "r²SCAN+U (U = 2.4 eV on Ni and 2.3 eV on Co)", "starting_structure": "a guess, made by putting other elements into another crystal's structure, and relaxing or resizing it with learned potentials"}, "values": {"filled_shells": {"Y 4d": {"electrons_per_atom": 1.2, "centre_eV": -3.49, "lower_mark_eV": -5.8, "upper_mark_eV": -1.3}, "Ni 3d": {"electrons_per_atom": 8.1, "centre_eV": -3.13, "lower_mark_eV": -5.7, "upper_mark_eV": -1.1}, "Co 3d": {"electrons_per_atom": 6.9, "centre_eV": -4.01, "lower_mark_eV": -6.3, "upper_mark_eV": -1.2}, "O 2p": {"electrons_per_atom": 5.0, "centre_eV": -3.14, "lower_mark_eV": -5.8, "upper_mark_eV": -1.1}}, "shares_within_0.3_eV_of_the_valence_band_top_percent": {"O 2p": 72, "Ni 3d": 22, "Co 3d": 2, "Y 4d": 1, "the rest": 3}, "shares_within_0.3_eV_of_the_conduction_band_bottom_percent": {"O 2p": 47, "Co 3d": 41, "Y 4d": 2, "Ni 3d": 2, "the rest": 7}, "shares_of_the_highest_filled_state_percent": {"O 2p": 73, "Ni 3d": 24, "Y 4d": 1, "the rest": 2}, "shares_of_the_lowest_empty_state_percent": {"O 2p": 45, "Co 3d": 43, "Y 4d": 2, "Ni 3d": 1, "the rest": 9}, "other_spins_edge_below_the_valence_band_top_eV": 0.74, "other_spins_edge_above_the_conduction_band_bottom_eV": 0.47, "top_and_bottom_have_opposite_spins": false}, "ground_state": {"method": "r²SCAN+U", "program": "our DFT code", "energy_above_hull_meV_per_atom": 49, "magnetic_order": "ferromagnetic"}, "notes_on_the_results": {"notes": ["The remaining notes are on the crystal's structure and ground state.", "The crystal lies 49 meV per atom above another structure of this formula, one built by analogy with a form of Sm₂NiCoO₆, in space group P2_1/c.", "The electrons with a U may settle in several states, and this is the lowest that a search found in this cell."]}, "run_times": {"this_property": ["Our DFT code, r²SCAN+U single point with density of states (10 atoms, 7×7×7 k-mesh, 13×13×13 k-mesh for the density of states, spin-polarised): 40 s on 16 vCPUs (AMD EPYC)."]}}